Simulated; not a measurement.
{"formula": "Na2CuVF7", "space_group": "Pnma", "property": "orbital make-up of the electronic states", "method": {"name": "r²SCAN+U (U = 1 eV on V), with Löwdin's projections of the states", "program": "our DFT code", "known_error": "In our tests on eleven compounds of Cr to Ni, VASP's U, which acts on other orbitals than our DFT code's, gave the d states 1 to 9 points more of the valence edge, in one made the lowest empty state another band's, and moved the d states' centre up by up to 0.4 eV and the anion's p down by up to 0.6 in the five where those were compared, while another choice of orbitals often changes a share by 10 to 60% of itself."}, "notes": ["Our DFT code projects the states on free atoms' orbitals, made orthogonal by Löwdin's method, and our own script averages over energy, so counts and shares are approximate.", "A shell's centre is the mean energy of the middle 80% of its filled states, over all its element's atoms, and its marks are the means around their 10% and 90% points. Its count includes its share of the bonds, so a formally empty shell has one too.", "What a shell has below the lowest energy that is counted, as in the 2s bands of N, O and F, is left out, so its count can be short.", "Energies are from the valence-band top, and states are counted down to −12 eV. A shell may have gaps between its marks, so its centre is a mean and needn't be a level. Weight in a distant band can pull a mark far out, and the centre too.", "The U lowers the filled states of the shell that it acts on and raises the empty ones, so these figures depend on its size.", "The shares of the highest filled and the lowest empty state are means over any states that are degenerate with them. Those within 0.3 eV can differ, since a flatter band nearby can outweigh that state.", "The rest of the states lies in shells that aren't named, such as most elements' outer s, or in no orbital, as between the atoms. Most metals' empty p shells aren't projected on, so their neighbours' counts and shares take in part of that weight.", "The remaining notes are on the crystal's structure and ground state.", "r²SCAN+U can choose the wrong magnetic order, or give one to a crystal that really has none."], "caution": "The crystal's structure or ground state is in some doubt; see the notes after the results.", "values": {"filled_shells": {"Cu 3d": {"electrons_per_atom": 9.1, "centre_eV": -2.5, "lower_mark_eV": -5.8, "upper_mark_eV": -1.1}, "V 3d": {"electrons_per_atom": 2.9, "centre_eV": -2.58, "lower_mark_eV": -6.3, "upper_mark_eV": -0.2}, "F 2p": {"electrons_per_atom": 5.7, "centre_eV": -4.94, "lower_mark_eV": -6.5, "upper_mark_eV": -3.6}}, "shares_within_0.3_eV_of_the_valence_band_top_percent": {"V 3d": 65, "F 2p": 19, "Cu 3d": 14, "the rest": 2}, "shares_within_0.3_eV_of_the_conduction_band_bottom_percent": {"Cu 3d": 73, "F 2p": 17, "V 3d": 6, "the rest": 4}, "shares_of_the_highest_filled_state_percent": {"V 3d": 59, "F 2p": 22, "Cu 3d": 18, "the rest": 1}, "shares_of_the_lowest_empty_state_percent": {"Cu 3d": 73, "F 2p": 15, "V 3d": 7, "the rest": 5}, "other_spins_edge_below_the_valence_band_top_eV": 1.17, "other_spins_edge_above_the_conduction_band_bottom_eV": 2.31, "top_and_bottom_have_opposite_spins": false}, "structure": {"cell": {"a": 10.296, "b": 7.065, "c": 7.562}, "sites": [["Na", "4a", 0, 0, 0], ["Na", "4c", 0.2684, 0.25, 0.2728], ["Cu", "4b", 0, 0, 0.5], ["V", "4c", 0.2435, 0.25, 0.7871], ["F", "4c", -0.0177, 0.25, 0.4065], ["F", "4c", 0.1618, 0.25, 0.019], ["F", "4c", 0.3364, 0.25, 0.5614], ["F", "8d", 0.1202, 0.0534, 0.7353], ["F", "8d", 0.1466, 0.5325, 0.3474]], "relaxed_in": "r²SCAN+U (U = 1 eV on V)", "starting_structure": "a calculated one from the Materials Project"}, "ground_state": {"method": "r²SCAN+U", "program": "our DFT code", "energy_above_hull_meV_per_atom": 11, "magnetic_order": "ferrimagnetic", "kind_of_order_is_decided_in_this_method": false}, "notes_on_the_results": {"notes": ["The remaining notes are on the crystal's structure and ground state.", "The magnetic order is undecided, since the lowest states are too close to rank with confidence.", "The gap depends on the order: in r²SCAN+U and on the same k-points, another state, with opposed spins and no net moment, has a gap that is 0.20 eV wider.", "The electrons with a U may settle in several states, and this is the lowest that a search found in this cell.", "The crystal has moments on Cu, which has no U, and in our tests on such compounds the gap in r²SCAN+U was typically a third of HSE06's."]}, "run_times": {"this_property": ["Our DFT code, r²SCAN+U single point with density of states (44 atoms, 48 k-points, 384-point k-mesh for the density of states, spin-polarised): 12 min on 16 vCPUs (AMD EPYC)."]}}